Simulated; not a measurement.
{"formula": "NaRhF5", "space_group": "C2/c", "property": "refractive index and optical absorption", "method": {"name": "r²SCAN by independent particles, moved to HSE06's gap, without excitons, local fields, phonons or spin–orbit coupling", "program": "dft", "known_error": "We have no test on magnets, and in our tests on 54 other crystals with direct gaps over 1.2 eV, it missed the refractive index measured below the gap by 3% on average."}, "notes": ["The onsets share the error of HSE06's gap. In our one test on a magnet of a 4d or 5d metal HSE06's gap was about 2 eV wider than the measured one, and in 44 magnetic insulators of 3d metals it missed by 0.7 eV on average.", "Coordinates of k are in the reciprocal axes of the conventional cell.", "The remaining notes are on the crystal's structure and ground state.", "r²SCAN can choose the wrong magnetic order, or give one to a crystal that really has none."], "caution": "Some of these results are doubtful; see the notes after them.", "values": {"refractive_index_at_long_wavelengths": 1.66, "electronic_permittivity": 2.77, "refractive_index_at_589_nm": 1.73, "refractive_index_at_589_nm_by_polarisation": {"along c": 1.7, "along b": 1.72, "perpendicular to the bc plane": 1.76}, "birefringence_at_long_wavelengths": 0.061, "birefringence_at_589_nm": 0.063, "abbe_number": null, "onset_of_direct_absorption_at_1_per_μm_eV": 2.53, "onset_above_band_gap_eV": 0.01, "onset_of_direct_absorption_at_10_per_μm_eV": 3.81, "direct_absorption_at_589_nm_per_μm": 0, "efficiency_of_an_ideal_solar_cell_0.5_μm_thick_by_direct_absorption_percent": 7.7}, "structure": {"cell": {"a": 9.037, "b": 6.56, "c": 7.502, "beta": 114.86}, "sites": [["Na", "4e", 0, 0.464, 0.25], ["Rh", "4a", 0, 0, 0], ["F", "4e", 0, 0.0956, 0.25], ["F", "8f", 0.0219, 0.2832, 0.9667], ["F", "8f", 0.2279, 0.0297, 0.6234]], "relaxed_in": "r²SCAN", "starting_structure": "a calculated one from the Alexandria database"}, "ground_state": {"method": "r²SCAN", "program": "dft", "energy_above_hull_meV_per_atom": 1, "magnetic_order": "antiferromagnetic"}, "notes_on_the_results": {"notes": ["Every transition is moved up by 1.78 eV, which makes the least direct gap 2.53 eV, as in HSE06. That is also its band gap.", "The transition across r²SCAN's least direct gap, at the zone-boundary point k = (0.5, 0.5, 0), is forbidden or nearly so: its Kane energy 2|p|²/m is under 0.01 eV. No transition at that point up to 3.0 eV higher has a mean Kane energy of 1 eV.", "Some polarisation reaches 1 per μm at 2.53 eV, and at 2.95 eV all of them do, a spread of 0.42 eV. The first polarisation lies at 13° from a and the last along b, 90° apart. In between, the strongest absorption falls back to 0.00 per μm, at 2.85 eV.", "Up to 10 eV, the mean ε₂, smoothed by 0.1 eV, has 5 peaks, of which the lowest in energy and the most prominent are 1.1 at 4.0 eV, 4.0 at 5.1 eV, 0.96 at 6.0 eV and 7.1 at 8.9 eV.", "The mean index rises by 0.1499 from 656 to 486 nm, for an Abbe number of 4.8, which doesn't count, since the crystal absorbs at or near those wavelengths.", "Sunlight (AM1.5G) offers 5.9 mA/cm² above the band gap of 2.53 eV, of which a film 500 nm thick on a mirror, with no reflection at its front, absorbs 3.8. With only the radiative loss of a perfect absorber with that gap, a film's efficiency would be 7.7%. That is as uncertain as the absorption near the edge.", "The shift exceeds the gap that it corrects, so the strength of the absorption near the edge is uncertain. Where that absorption is strong, the index is uncertain too, even at long wavelengths. In a magnet one shift for all transitions is crude, and those within an ion's own shell, which colour many such crystals, are missing.", "The remaining notes are on the crystal's structure and ground state.", "Without a U, the gap in r²SCAN of a compound with moments on an open d shell can be several times too narrow.", "The ground state leaves out spin–orbit coupling, which is strong on Rh, and can change or remove the moments, and with them the order and any gap."]}, "run_times": {"this_property": ["HSE06 single point with band energies (14 atoms, 45 k-points, bands at 7 k-points, spin-polarised): 46 s on 16 vCPUs (Intel Xeon).", "r²SCAN single point with independent-particle optics (14 atoms, 192 k-points, 48-point k-mesh for the optics, 115 bands, k·p interpolation between the k-points, spin-polarised): 80 s on 16 vCPUs (Intel Xeon).", "r²SCAN single point with independent-particle optics (14 atoms, 192 k-points, 1 k-point for the optics, 29 empty bands, spin-polarised): 75 s on 16 vCPUs (Intel Xeon).", "Together these used 54 vCPU-minutes."]}}